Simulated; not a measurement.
{"formula": "Ba2ZnO3", "space_group": "C2/c", "property": "a calculation that gave no result", "of": {"calculation": "a search for hops corrected by DFT", "settings": {"ion": "Zn", "by": "interstitial", "directions": 1}}, "method": {"name": "a search for hops corrected by DFT, for the crystal as relaxed in r²SCAN", "program": "UPET 0.3.1, and the DFT code"}, "notes": ["The remaining notes are on the crystal's structure and ground state.", "The gap in r²SCAN is typically 20 to 30% too narrow, by our tests."], "structure": {"cell": {"a": 5.849, "b": 11.374, "c": 12.585, "beta": 93.29}, "sites": [["Ba", "8f", 0.2336, 0.2051, 0.3474], ["Ba", "8f", 0.2409, 0.1037, 0.925], ["Zn", "8f", 0.2294, 0.4983, 0.8362], ["O", "4e", 0, 0.003, 0.25], ["O", "4e", 0, 0.4063, 0.25], ["O", "8f", 0.1818, 0.3297, 0.8669], ["O", "8f", 0.2271, 0.0985, 0.5352]], "relaxed_in": "r²SCAN", "starting_structure": "a measured one from the Crystallography Open Database"}, "ground_state": {"method": "r²SCAN", "program": "dft", "energy_above_hull_meV_per_atom": 0, "magnetic_order": "none"}, "notes_on_the_results": {"notes": ["No barrier is given for interstitial Zn, since DFT didn't settle the interstitial in 10 steps from the learned potential's structure. The search ran in the learned potential PET-MAD, in a supercell of 72 atoms that repeats every 10.5 Å, with the crystal's lattice held. The interstitial is made by adding Zn²⁺, against a uniform background charge. As the potential relaxes it in this supercell, without DFT, the interstitial can rest in several forms. The lowest turned up only along one of the paths, and is at (0.00, 0.22, 0.75), with 3 O at 1.92 Å and 4 Ba at 2.82 to 3.08 Å. Form A, which is 0.09 eV higher, is at (0.03, 0.07, 0.07), with 4 O at 1.88 to 2.08 Å and 3 Ba at 2.81 to 2.92 Å. Form B, which is 0.14 eV higher, is at (0.50, 0.39, 0.25), with 1 O at 1.90 Å and 2 Zn at 2.53 Å. Form C, which is 0.25 eV higher, is at (0.02, 0.25, 0.50), with 4 O at 1.98 to 2.09 Å and 4 Ba at 2.84 Å. Form D, which is 0.29 eV higher, is at (0.49, 0.07, 0.03), with 3 O at 1.85 to 1.94 Å and 3 Ba at 2.74 to 3.03 Å. Form G, which is 0.40 eV higher, is at (0.49, 0.65, 0.11), with 2 O at 2.12 to 2.17 Å, 1 more O at 2.74 Å and 5 Ba at 2.89 to 3.26 Å (1 atom of Ba has moved 1.3 Å). Form H, which is 0.50 eV higher, is at (0.00, 0.60, 0.25), with 3 O at 1.84 to 2.00 Å and 2 Zn at 2.39 Å. Form E is 0.35 eV higher and F is 0.36 eV higher. In r²SCAN, form A is the lowest, and the form that turned up along a path is as low, form F is 0.03 eV higher, form G is 0.04 eV higher, form B is 0.10 eV higher, form C is 0.13 eV higher, form D is 0.35 eV higher, form H is 0.48 eV higher and form E is 1.18 eV higher. As DFT relaxed form B, an atom moved 1.2 Å, so its energy may be another form's. As DFT relaxed form E, an atom moved 0.9 Å, so its energy may be another form's. As DFT relaxed form F, an atom moved 1.2 Å, so its energy may be another form's. Energies are counted from the interstitial's lowest form, and the potential's values, in the same supercell, are in brackets. Those, and the lengths of the hops, come from structures that the potential relaxed and DFT didn't. The interstitial's hops calculated in r²SCAN are one from form A to form G, of 1.01 Å, with its saddle at 0.25 eV (0.14); one from form A to form A, of 2.47 Å along ⟨122⟩, at 0.56 eV (0.62); one from form G to form H, of 3.47 Å, at 2.30 eV (0.57). DFT's steps broke off before they had settled the form that is 0.10 eV higher, the form that is 1.18 eV higher, the saddle at 0.25 eV and the saddle at 2.30 eV, so each of those energies is only the last step's, and is no result. The potential's own energies, on structures that it relaxed and DFT didn't, give 0.62 eV in this supercell. DFT has no energy for the saddle that limits the path, and each figure that it has comes from a run that broke down, so it is no result. The potential's own figures are also in doubt, since the interstitial's forms shift against each other by 1.25 eV between supercells of 72 and 288 atoms. Within one search, any second potential only recalculates the energies, with no atom moved, and its figures aren't given here."]}, "run_times": {"this_calculation": ["The learned potential PET-MAD, relaxations and nudged elastic bands for an interstitial's hops (73 atoms, at least 32 paths, minima and saddles relaxed again with 289 atoms): 90 min on 16 vCPUs (AMD EPYC).", "The learned potential PET-MAD, finite-difference Hessian to precondition DFT's steps, 12 runs (73 atoms): 71 to 91 s each on 4 vCPUs (AMD EPYC), summing to 17 min.", "r²SCAN single point, 78 runs (73 atoms, 1 k-point, charged cell): 15 to 34 s each on 4 vCPUs (AMD EPYC), summing to 26 min.", "Together these used 27 vCPU-hours."]}}